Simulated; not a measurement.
{"formula": "LiH", "space_group": "Fm-3m", "property": "sound speeds, the Debye temperature, and rough estimates of the thermal conductivity", "method": {"name": "Christoffel's equation for sound, starting from the crystal as relaxed in PBE", "program": "dft", "run_in": "PBE", "by_quantity": ["Debye temperature, longitudinal speed of sound, transverse speed of sound: PBE, from the elastic constants"], "in_general": "The elastic constants, from strained cells in the ground state's own method, give the speeds and the Debye temperature. Cahill's model gives the conductivity of a glass, and Slack's formula a rough one for the crystal, with no scattering calculated and the anharmonicity guessed from Poisson's ratio. In our test on 51 measured crystals, with r²SCAN's elastic constants, Slack's was typically off by a factor of 2.6, either way. The ground state's own program gives the stresses. Our own scripts fit the elastic constants to them, and apply the published formulas."}, "structure": {"cell": {"a": 4.007}, "sites": [["Li", "4a", 0, 0, 0], ["H", "4b", 0.5, 0.5, 0.5]], "relaxed_in": "PBE", "starting_structure": "a measured one, of the deuterated compound, from the Crystallography Open Database"}, "values": {"longitudinal_sound_speed_of_a_polycrystal_in_km/s": 10.65, "shear_sound_speed_of_a_polycrystal_in_km/s": 7.21, "Debye_mean_of_the_sound_speeds_in_km/s": 7.84, "highest_sound_speed_in_any_direction_in_km/s": 11.1, "lowest_sound_speed_in_any_direction_in_km/s": 6.53, "acoustic_impedance_of_a_polycrystal_in_MRayl": 8.7, "Debye_temperature_from_the_elastic_constants_in_K": 1165, "least_lattice_thermal_conductivity_at_300_K_by_Cahill's_model_in_W/(m_K)": 1.88, "lattice_thermal_conductivity_at_300_K_by_Slack's_formula_in_W/(m_K)": 108.1}, "notes_on_the_results": {"notes": ["Sound, from the elastic constants by the DFT code's PBE: in a polycrystal 10.65 km/s lengthwise and 7.21 in shear, from a bulk modulus of 36.3 GPa, a shear modulus of 42.6 GPa and a density of 0.82 g/cm³. Its acoustic impedance is 8.7 MRayl.", "The three waves' speeds in km/s are 10.05, 7.70 and 7.70 along a. Over all directions they range from 6.53 to 11.10.", "Debye temperature: 1165 K, from a mean speed of 7.84 km/s, which is over the single crystal's directions and weights the slowest waves most.", "Cahill's model gives 1.88 W/(m K) at 300 K for the conductivity that its lattice would have as a glass, which is roughly the least that it could have.", "Slack's formula gives 110 W/(m K) at 300 K, for 2 atoms in the primitive cell and a Grüneisen parameter of 0.91, which is only guessed from Poisson's ratio, 0.08. No scattering of phonons was calculated."]}, "run_times": {"this_calculation": ["PBE relaxation in a fixed cell for the elastic constants, 2 runs (2 atoms, 10×10×10 k-mesh, 1 step): 1 s each on 4 vCPUs (Intel Xeon)."]}}